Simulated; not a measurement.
{"fragment": "Ir(CO)3", "formula": "IrC3O3", "face": "Ir(100)", "about": "Part of a network of reactions for the thermal atomic layer deposition of Ir on itself. The slab was cut from the crystal at rev-vdW-DF2's lattice (a = 3.859 Å), and is 7.7 Å thick, with its lowest 60% of atoms held. In rev-vdW-DF2 its surface energy is 22% above that of the lowest face that was tried, (111). In rev-vdW-DF2's tests of this slab with Cl, CO and an adatom, a finer k-mesh than the energies' moved an energy of adsorption by up to 0.009 eV (0.5%), a wider cell (where the site was the same) by 0.02 eV (0.9%), and more held layers by 0.06 eV (3.3%), where the percentages are of those energies' mean size. This face is as it was cut. A real clean Ir(100) takes on a denser, nearly hexagonal top layer, which many adsorbates undo, and which wasn't calculated.", "method": "Plane-wave PAW DFT. rev-vdW-DF2 made the structures and vibrations, from starts that learned potentials proposed, and r²SCAN+rVV10, optB88-vdW and RPBE are single points on those structures. optB88-vdW is close kin to rev-vdW-DF2, so their agreement shows little, and RPBE has no dispersion, so it binds large fragments too weakly. A star marks what is adsorbed. Each fragment is alone in its cell on a clean face, where a film that grows is crowded and rough. Energies are electronic, with no zero-point energy unless they say so. The slab is Ir80, with its lowest 48 atoms held, in a cell of 1.19 nm² by 25 Å, with a dipole correction. Its k-mesh is 2×2 shifted for structures and 3×3 shifted for energies, which are extrapolated from a Gaussian smearing of 0.2 eV. Each energy had a search for lower electronic states. rev-vdW-DF2's also tested for a magnet, and the other methods have spin only where it found one. Free molecules and solids were relaxed in rev-vdW-DF2 too, in cells and meshes of their own, and each method has one cutoff for them and the slab. Atoms count as bonded within 1.22 times the sum of their covalent radii plus 0.1 Å, and hollows of different stacking aren't told apart. Wavenumbers are with the slab held still, so by the reduced mass the stretch of a bond to one of its atoms is too low, by up to about half where that atom is much the lighter.", "search": "The learned potential PET-MAD relaxed 112 starts, which were made by docking it at random sites. It then tried 96 changes to the lowest. Another learned potential relaxed 144 more starts. DFT relaxed 5 of the proposed structures.", "known_errors": ["Against 9 binding energies of H, O and small molecules on Ru, Rh and Ir, derived from measurements, the mean absolute error was 0.33 eV (29% of the mean size) in rev-vdW-DF2, 0.49 (43%) in r²SCAN+rVV10, 0.33 (29%) in optB88-vdW and 0.29 (25%) in RPBE. In rev-vdW-DF2, all of them were too strong. RPBE's error is mostly that of NH₃ and two alkanes, which it binds too weakly or not at all. In rev-vdW-DF2, 7 differences between them of over 0.2 eV (0.61 on average) were 25% off, and 100% had the right sign. So rev-vdW-DF2 missed our pass mark (0.2 eV and 25%, with differences under 50% off and 85% right in sign). Trends between faces are barely tested. No measured case had a halogen, a precursor or a large ligand, or was on Mo or a compound.", "In all 26 whole reactions that were checked against tabulated enthalpies (of metal halides, carbonyls and RuO₄), all four methods put the way from the gaseous precursor to the film too far uphill, by a mean 1.6 to 1.9 eV a molecule (47% to 57% of the mean size). Their spread doesn't show this error, and how it's shared among the steps is unknown.", "A random 75 early fragments were searched again, about three times as hard and from another seed. In rev-vdW-DF2 that found a state over 0.1 eV lower (3% of a mean formation energy) in 6 of them, by at most 0.8 eV. The larger ones among them had had about 50 to 65 starts on PET-MAD, where later ones have 112."], "first_starts_that_became_something_else_on_PET-MAD": {"Ir(CO)2* + CO*": 7, "Ir(CO)* + 2 CO*": 2}, "formation_energy_eV": {"reaction": "Ir(solid) + 3 CH4(g) + 3 H2O(g) → Ir(CO)3* + 9 H2(g)", "rev-vdW-DF2": 2.87, "r²SCAN+rVV10": 3.26, "optB88-vdW": 2.62, "RPBE": 3.85, "range": "1.23 eV, 39% of their mean size (0.64 eV without RPBE)", "signs": "agree"}, "in_rev-vdW-DF2": {"bonded": "Ir to 4 Ir; C to 1 Ir (×2)", "bonds_to_the_slab_Å": {"Ir1–Ir(s)": [2.63, 2.72, 2.72, 2.8], "C4–Ir(s)": [2.02], "C6–Ir(s)": [2.02]}, "own_bonds_Å": {"Ir1–C2": 1.87, "C2–O3": 1.15, "Ir1–C4": 2.06, "C4–O5": 1.18, "Ir1–C6": 2.06, "C6–O7": 1.18}, "bader_charge_e": -0.23, "bader_charges_e": {"Ir1": 0.36, "C2": 0.99, "O3": -1.07, "C4": 0.81, "O5": -1.06, "C6": 0.81, "O7": -1.06}, "work_function_eV": {"clean": 5.81, "with_it": 6.05}, "d_band_centre_of_the_bonded_atoms_when_clean_eV": -2.02, "largest_move_of_a_slab_atom_Å": 0.16, "wavenumbers_cm-1": "42 48 59 68 80 98 133 210 216 343 390 396 401 419 429 447 493 511 1809 1826 2024", "poses_and_their_eV_above_it_on_the_structures_mesh": [["Ir to 4 Ir; C to 1 Ir (×2)", 0.0], ["Ir to 4 Ir; C to 1 Ir", 0.08], ["Ir to 4 Ir; C to 1 Ir (×2)", 0.16]], "structure_Å": "Ir1 0.00 0.00 1.91; C2 -0.84 0.84 3.36; O3 -1.37 1.37 4.24; C4 -1.12 -1.72 2.12; O5 -1.43 -2.43 3.01; C6 1.72 1.12 2.12; O7 2.43 1.43 3.01; Ir(s) -1.32 -1.56 0.12; Ir(s) -1.31 1.31 0.04; Ir(s) 1.47 -1.47 0.04; Ir(s) 1.56 1.32 0.12"}, "run_times": ["a search for a fragment's poses with the learned potential PET-MAD (87 atoms): 790 s on 16 vCPUs (Intel Xeon).", "relaxations with a learned potential, and not DFT (87 atoms): 35 s on one shared H100.", "rev-vdW-DF2 relaxation of a slab, 6 runs (80 to 87 atoms): 58 to 950 s each on 16 vCPUs (AMD EPYC, Intel Xeon).", "rev-vdW-DF2 single point on a slab, with a search for lower electronic states, 4 runs (80 to 87 atoms): 29 to 983 s each on 16 vCPUs (AMD EPYC, Intel Xeon).", "r²SCAN+rVV10 single point on a slab, with a search for lower electronic states, 2 runs (80 to 87 atoms): 193 to 534 s each on 16 vCPUs (AMD EPYC, Intel Xeon).", "optB88-vdW single point on a slab, with a search for lower electronic states, 2 runs (80 to 87 atoms): 49 to 181 s each on 16 vCPUs (AMD EPYC, Intel Xeon).", "RPBE single point on a slab, with a search for lower electronic states, 2 runs (80 to 87 atoms): 56 to 58 s each on 16 vCPUs (AMD EPYC).", "rev-vdW-DF2 force constants of an adsorbate by finite differences in the DFT code, 2 runs (87 atoms): 538 to 713 s each on 16 vCPUs (AMD EPYC, Intel Xeon)."]}